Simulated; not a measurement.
{"formula": "CaMgInSn", "space_group": "Pmmm", "property": "plasma frequency and Fermi velocity", "method": {"name": "r²SCAN", "program": "The DFT code and BoltzTraP2 26.3.1", "known_error": "In our tests on 28 metals, its plasma frequencies missed the measured ones by 13% in the median and were mostly too high, most of all in the magnets Fe and FeSn, at 1.7 and 2.6 times the measured."}, "notes": ["BoltzTraP2 interpolated the bands from 840 irreducible k-points. The sums over the Fermi surface are at 300 K, without spin–orbit coupling. The plasma frequency is Drude's, unscreened. All electrons are taken to have one mean free path λ, which isn't calculated. Correlations that make electrons heavier are left out."], "values": {"plasma_frequency_eV": 6.25, "rms_fermi_velocity_1e5_m_per_s": 10.6, "resistivity_times_mean_free_path_1e-16_ohm_m2": 13.8, "lowest_plasma_frequency_eV": 5.64, "highest_plasma_frequency_eV": 6.64, "resistivity_times_mean_free_path_along_best_axis_1e-16_ohm_m2": 12.9, "resistivity_times_mean_free_path_along_worst_axis_1e-16_ohm_m2": 15.1}, "structure": {"cell": {"a": 4.497, "b": 4.673, "c": 4.766}, "sites": [["Ca", "1a", 0, 0, 0], ["Mg", "1g", 0, 0.5, 0.5], ["In", "1d", 0.5, 0, 0.5], ["Sn", "1f", 0.5, 0.5, 0]], "relaxed_in": "r²SCAN", "starting_structure": "a calculated one from the Alexandria database"}, "ground_state": {"method": "r²SCAN", "program": "dft", "energy_above_hull_meV_per_atom": 103, "magnetic_order": "none"}, "notes_on_the_results": {"notes": ["The plasma frequency is 6.64 eV along c, 6.42 along b and 5.64 along a, with a root mean square of 6.25. On their own k-mesh, these sums have 0.33 states per eV and atom at the Fermi level.", "The resistivity times λ is 12.9 × 10⁻¹⁶ Ω m² along c, 13.7 along b and 15.1 along a, with a harmonic mean of 13.8."]}, "run_times": {"this_property": ["r²SCAN single point with band energies, 4 runs (4 atoms, 432 k-points): from 13 s (bands at 128 k-points) to 18 s (bands at 320 k-points) on 4 vCPUs (AMD EPYC), summing to 65 s.", "r²SCAN single point with band energies (4 atoms, 432 k-points, bands at 840 k-points): 8 s on 16 vCPUs (AMD EPYC).", "BoltzTraP2, band interpolation and Boltzmann transport, 3 runs (4 atoms): from 8 s (4 bands, 128 irreducible k-points) to 12 s (5 bands, 840 irreducible k-points) on 4 vCPUs (Intel Xeon), summing to 31 s.", "Together these used 8.5 vCPU-minutes."]}}